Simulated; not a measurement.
{"formula": "Ti6FeGa2", "space_group": "P-62m", "property": "plasma frequency and Fermi velocity", "method": {"name": "r²SCAN", "program": "The DFT code and BoltzTraP2 26.3.1", "known_error": "In our tests on 28 metals, its plasma frequencies missed the measured ones by 13% in the median and were mostly too high, most of all in the magnets Fe and FeSn, at 1.7 and 2.6 times the measured."}, "notes": ["BoltzTraP2 interpolated the bands from 132 irreducible k-points. The sums over the Fermi surface are at 300 K, without spin–orbit coupling. The plasma frequency is Drude's, unscreened. All electrons are taken to have one mean free path λ, which isn't calculated. Correlations that make electrons heavier are left out.", "These are the figures of the magnetic order that is given, and can change much with that order.", "The remaining notes are on the crystal's structure and ground state.", "r²SCAN puts the magnetic metals Cr, Fe and Co too low in energy beside many of their compounds, so one that has been made can seem unstable, most of all where that element is among its competing phases."], "caution": "The crystal's structure or ground state is in some doubt; see the notes after the results.", "values": {"plasma_frequency_eV": 3.12, "rms_fermi_velocity_1e5_m_per_s": 2.51, "resistivity_times_mean_free_path_1e-16_ohm_m2": 13.9, "lowest_plasma_frequency_eV": 2.06, "highest_plasma_frequency_eV": 4.55, "resistivity_times_mean_free_path_along_best_axis_1e-16_ohm_m2": 7.6, "resistivity_times_mean_free_path_along_worst_axis_1e-16_ohm_m2": 23.8, "spin_polarisation_of_current_percent": 20}, "structure": {"cell": {"a": 7.333, "c": 3.06}, "sites": [["Ti", "3f", 0.3919, 0, 0], ["Ti", "3g", 0.7486, 0, 0.5], ["Fe", "1a", 0, 0, 0], ["Ga", "2d", "1/3", "2/3", 0.5]], "relaxed_in": "r²SCAN", "starting_structure": "a calculated one from the Alexandria database"}, "ground_state": {"method": "r²SCAN", "program": "dft", "energy_above_hull_meV_per_atom": 44, "magnetic_order": "ferrimagnetic"}, "notes_on_the_results": {"notes": ["The plasma frequency is 2.06 eV in the ab plane and 4.55 along c, with a root mean square of 3.12.", "The resistivity times λ is 23.8 × 10⁻¹⁶ Ω m² in the ab plane and 7.60 along c, with a harmonic mean of 13.9.", "The mean plasma frequency is 2.42 eV for the majority spin and 1.97 eV for the minority spin, which add in squares. In these sums the two spins have 0.45 and 0.49 states per eV and atom, with root-mean-square velocities of 2.81 and 2.20 × 10⁵ m/s. With one relaxation time, the current's spin polarisation is 20%, in favour of the majority spin.", "The remaining notes are on the crystal's structure and ground state.", "DFT often gives a metal weak moments that the real one lacks, so this one's may not be real."]}, "run_times": {"this_property": ["r²SCAN single point with band energies, 3 runs (9 atoms, 768 k-points, spin-polarised): from 29 s (bands at 64 k-points) to 56 s (bands at 320 k-points) on 16 vCPUs (AMD EPYC), summing to 2.0 min.", "BoltzTraP2, band interpolation and Boltzmann transport, 2 runs (9 atoms, 19 bands): 6 s (132 irreducible k-points) and 8 s (64 irreducible k-points) on 4 vCPUs (AMD EPYC).", "Together these used 33 vCPU-minutes."]}}